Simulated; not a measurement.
{"formula": "CsLu7S11", "space_group": "Cmce", "property": "the gap, split-off energies, and Rashba and valley splittings of an insulator", "method": {"name": "a study of the band edges with spin–orbit coupling, starting from the crystal as relaxed in r²SCAN+rVV10", "program": "dft", "settings": {"functional": "r2SCAN"}, "run_in": "r²SCAN with spin–orbit coupling", "as_run": ["The DFT code calculated the crystal again in r²SCAN with spin–orbit coupling, self-consistently and with no atom moved."], "in_general": "The DFT code finds the band edges self-consistently with spin–orbit coupling, on the ground state's structure. A Rashba or other linear coefficient is half the slope at which the spins' branches part, from where time reversal joins them. In r²SCAN, split-off energies lie typically 5% under the measurements in Carrier and Wei (arXiv:cond-mat/0403409). One giant Rashba splitting matches Sakano's photoemission (arXiv:1205.3005). The gaps are too narrow. The DFT code gives the levels and spins. Our own scripts take their differences and slopes, and take the crystal field out of a split-off energy by Hopfield's model."}, "notes": ["The DFT code calculated the crystal again in r²SCAN with spin–orbit coupling, self-consistently and with no atom moved.", "The crystal has an inversion, which with time reversal keeps every level twofold, so no band's spins are split."], "caution": "Some of these results are doubtful; see the notes after them.", "values": {"band_gap_with_spin–orbit_coupling_in_r²SCAN_in_eV": 2.15, "split-off_energy_of_the_valence_edge_in_r²SCAN_in_eV": null, "spin_splitting_at_the_valence_edge_in_r²SCAN_in_meV": 0, "linear_coefficient_of_the_valence_edge's_spin_splitting_in_r²SCAN_in_eV_Å": 0, "share_of_Rashba's_pattern_in_the_valence_edge's_spins_in_r²SCAN_in_%": 0, "share_of_the_valence_edge's_spins_on_one_axis_in_r²SCAN_in_%": null, "overall_share_of_the_valence_edge's_spins_on_one_axis_in_r²SCAN_in_%": null, "split-off_energy_of_the_conduction_edge_in_r²SCAN_in_eV": null, "spin_splitting_at_the_conduction_edge_in_r²SCAN_in_meV": 0, "linear_coefficient_of_the_conduction_edge's_spin_splitting_in_r²SCAN_in_eV_Å": 0, "share_of_Rashba's_pattern_in_the_conduction_edge's_spins_in_r²SCAN_in_%": 0, "share_of_the_conduction_edge's_spins_on_one_axis_in_r²SCAN_in_%": null, "overall_share_of_the_conduction_edge's_spins_on_one_axis_in_r²SCAN_in_%": null, "valley_splitting_of_the_valence_edge_in_r²SCAN_in_meV": 0}, "structure": {"cell": {"a": 15.157, "b": 13.294, "c": 18.701}, "sites": [["Cs", "8f", 0, 0.0884, 0.0921], ["Lu", "8c", 0.25, 0.25, 0], ["Lu", "8d", 0.3764, 0, 0], ["Lu", "8f", 0, 0.0964, 0.6755], ["Lu", "16g", 0.127, 0.1742, 0.3269], ["Lu", "16g", 0.2434, 0.0797, 0.8409], ["S", "8e", 0.25, 0.2628, 0.25], ["S", "8f", 0, 0.0742, 0.4097], ["S", "8f", 0, 0.2377, 0.2464], ["S", "16g", 0.1263, 0.1612, 0.5824], ["S", "16g", 0.1277, 0.1727, 0.9166], ["S", "16g", 0.1294, 0.002, 0.7453], ["S", "16g", 0.2447, 0.0861, 0.4175]], "relaxed_in": "r²SCAN+rVV10", "starting_structure": "a measured one from the Crystallography Open Database"}, "notes_on_the_results": {"notes": ["Band gap with the coupling: 2.15 eV, indirect, from Γ to the zone-boundary point k = (1, 0, 0), against 2.19 eV without it. Here k is in the reciprocal axes of the conventional cell.", "Without the coupling, the valence edge at Γ has three levels within 55 meV. With it, the second pair of levels there lies 38 meV lower than the first, and the third 131 meV lower. The closest fit to one threefold level has a split-off energy of 105 meV. That doesn't count as a value, since without the coupling another level lies only 85 meV beyond them, and may be among those pairs.", "Without the coupling, the conduction edge isn't a threefold level that lies clear of the other bands, so it gets no split-off energy."]}, "run_times": {"this_calculation": ["r²SCAN single point, 2 runs (76 atoms): 27 s (8 k-points) and 1.7 min (32 k-points) on 16 vCPUs (Intel Xeon).", "r²SCAN single point with band energies, 2 runs (76 atoms, 8 k-points): 61 s (bands at 8 k-points) and 62 s (bands at 12 k-points) on 16 vCPUs.", "r²SCAN+SOC single point with band energies (76 atoms, 8 k-points, with a search for the band edges over many further k-points): 4.0 min on 16 vCPUs (AMD EPYC).", "Together these used 2.2 vCPU-hours."]}}